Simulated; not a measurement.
{"formula": "Cu2ZnSiSe2S2", "space_group": "C2", "property": "point defect", "of": {"defect": "Co on Zn's site"}, "method": {"name": "HSE06 supercell at one k-point, with the atoms held where r²SCAN left them after a search in PBEsol, and corrected for its size", "program": "VASP 6.6.1, with our DFT code for the band gap and the permittivities, and pydefect 0.10.1 for the correction", "known_error": "Twelve levels of V to Ni in five semiconductors, none an oxide or halide, lay 0.2 eV too near the valence band on average and up to 0.75."}, "notes": ["Charges from +3 to −3 were calculated, in a supercell of 48 atoms whose images lie 10.1 Å apart. There, at one mean-value k-point, away from Γ, VASP relaxed 38 defect structures with PBEsol, and then, with r²SCAN, the best at each charge that the defect held. A relaxation stops, often at its first step in the second functional, once it is predicted to gain under 4 meV more in the first or 8 meV in the second, and that gain is counted. One that runs out of steps may have up to 50 meV left. The size correction (after Kumagai and Oba) uses a static permittivity of 9.2 to 10.2 by axis.", "VASP then ran HSE06 on four of the defect's structures and on the perfect cell, with the atoms held. Those are the states that were stable in r²SCAN or might become so, with any other spin that lay lowest in PBEsol but that neither of the two could hold, and the hybrid hasn't tested any other charge. The valence-band top is the perfect cell's highest level, moved by r²SCAN's step from its k-point to the true top, and the gap of 2.1 eV is HSE06's by our DFT code.", "Where Co has a partly filled d or f shell, its levels are less sure, since its structures and spins come from semilocal functionals, and a hybrid too can misplace such a shell.", "Only the nearest neighbours are listed, so longer bonds may be left out.", "The remaining notes are on the crystal's structure and ground state.", "r²SCAN puts Cu's and Ag's filled d levels too high, so such a compound's gap is typically 0.6 to 1.1 eV too narrow, and can close."], "structure": {"cell": {"a": 12.006, "b": 5.363, "c": 5.373, "beta": 116.04}, "sites": [["Cu", "4c", 0.2502, 0, 0.2811], ["Zn", "2a", 0, 0.4911, 0], ["Si", "2b", 0, 0.0148, 0.5], ["Se", "4c", 0.1277, 0.7682, 0.8631], ["S", "4c", 0.1204, 0.2381, 0.3859]], "relaxed_in": "r²SCAN", "starting_structure": "a calculated one from the Open Quantum Materials Database"}, "values": {"host_band_gap_eV": 2.06, "stable_charges": [0, -1], "transition_levels": [{"charges": "0/-1", "above_valence_band_eV": 1.62, "below_conduction_band_eV": 0.44}]}, "ground_state": {"method": "r²SCAN", "program": "our DFT code", "energy_above_hull_meV_per_atom": 10, "magnetic_order": "none"}, "notes_on_the_results": {"notes": ["As the Fermi level rises through the gap, the defect's charge goes from 0 to −1. (0/−1) lies 1.62 eV above the valence-band top and 0.44 eV below the conduction-band bottom. No positive state was found to be stable in the gap.", "Counting from the valence-band top, the study from r²SCAN's energies, in the same gap, has (0/−1) at 1.52 eV.", "At a charge of 0, with three unpaired electrons and 91% of the atoms' spin on one Co, it has 2 S at 2.31 Å and 2 Se at 2.45 Å, where Zn had 2 S at 2.37 Å and 2 Se at 2.47 Å. At a charge of −1, with two unpaired electrons and 97% of the atoms' spin on one Co, it has 2 S at 2.26 to 2.34 Å and 2 Se at 2.42 to 2.49 Å, where Zn had 2 S at 2.37 Å and 2 Se at 2.47 Å.", "In HSE06 some of the charge is in a band at a charge of +3 and +1, so those are left out."]}, "run_times": {"this_property": ["Our DFT code, r²SCAN single point (8 atoms, 60 k-points): 18 s on 4 vCPUs (AMD EPYC 7R13).", "Our DFT code, HSE06 single point with band energies (8 atoms, 5×5×5 k-mesh, bands at 2 k-points): 68 s on 16 vCPUs (AMD EPYC).", "Our DFT code, r²SCAN single point with band energies (8 atoms, 128 k-points, bands at 4 k-points): 18 s on 4 vCPUs (Intel Xeon 6975P-C).", "Our DFT code, r²SCAN DFPT Γ-point phonons, permittivity and Born charges with their ground state (8 atoms, 128 k-points, further k-points of its own for the field's response): 6 s on one H100 GPU.", "pydefect, finite-size charge corrections, 44 runs: 2 to 3 s each on 4 vCPUs, summing to 92 s.", "Its runs, timed or not, include those on the perfect crystal, and the semilocal search for the defect's structures."]}}